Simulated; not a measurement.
{"formula": "SrFe2In3", "space_group": "Cmcm", "property": "magnetocrystalline anisotropy and orbital moments", "method": {"name": "r²SCAN with spin–orbit coupling, in the projected form, by second variation, summed by tetrahedra, without the spins' canting", "program": "dft", "known_error": "On 20 ferromagnetic metals in our tests, given their measured structures and orders, it had the measured easy direction for 16 and the anisotropy constant within a factor of two for 10, but another order can reverse its sign. r²SCAN has no unique form for spins that can tilt. On 60 random magnets with small cells, in the DFT code but with smearing, older PAW data and coarser k-meshes, the spin–orbit part in its multicollinear form, which we trust less, differed from the projected form's by a median of 21%, and had the other sign for 6."}, "notes": ["The anisotropy is for 0 K, and includes the dipolar energy. We haven't tested the orbital moments against measurements.", "The remaining notes are on the crystal's structure and ground state.", "r²SCAN puts the magnetic metals Cr, Fe and Co too low in energy beside many of their compounds, so one that has been made can seem unstable, most of all where that element is among its competing phases.", "r²SCAN can give a metal moments that are too large, or that the real one lacks, and can choose the wrong order."], "structure": {"cell": {"a": 11.148, "b": 8.974, "c": 5.475}, "sites": [["Sr", "4c", 0, 0.1693, 0.25], ["Fe", "8e", 0.291, 0, 0], ["In", "4c", 0, 0.5588, 0.25], ["In", "8g", 0.1942, 0.776, 0.25]], "relaxed_in": "r²SCAN", "starting_structure": "a guess, made by putting other elements into a known structure and scaling its cell"}, "values": {"anisotropy_constant_MJ_per_m3": 0.72, "anisotropy_energy_meV_per_magnetic_atom": 0.31, "easy_axis": "c", "hard_axis": "b", "direction_is_clear_of_the_k_point_error": true, "orbital_moments_μB": {"spins along c": {"Fe": 0.083}, "spins along a": {"Fe": 0.073}}}, "ground_state": {"method": "r²SCAN", "program": "dft", "energy_above_hull_meV_per_atom": 249, "magnetic_order": "antiferromagnetic"}, "notes_on_the_results": {"notes": ["In the calculated order, spins are parallel out to 2.74 Å, and opposed in all of the Fe–Fe pairs at 4.58 Å and in all at 4.66 Å. The real crystal's pattern can be another.", "Spin–orbit coupling is added to the collinear state by second variation. In r²SCAN the spin moments within atomic spheres are Fe ±2.88 μB.", "The easiest direction is c. Spins along a cost 0.309 meV per magnetic atom more, and along b, the hardest, 0.507. The barrier between the first two is K = 0.72 MJ/m³, to within about 0.03 from the k-points and how they are summed.", "In meV per magnetic atom, the energy along a less that along c is made of +0.241 from spin–orbit coupling in second variation with smearing, +0.002 from removing the smearing and +0.066 from the dipolar fields between the atoms (without a sample's shape). Half the change in each element's spin–orbit energy is Sr +0.007, Fe −0.043, In +0.268. That splits what two elements cause together equally between them, and would add up to the first part if second order were exact.", "Orbital moments are means over a site's atoms, projected on orthogonalised (Löwdin) atomic orbitals, in second variation, and positive where parallel to the atom's spin.", "The dipolar part is summed over the spin density of the run without spin–orbit coupling. It leaves out each atom's field on itself, taking an atom to be all the points that lie nearest to it. With touching spheres as the atoms, it would be +0.063 meV per magnetic atom, in place of +0.066.", "In its projected form, r²SCAN sees the spin density only along the direction that is being tested, so a tilt of the spins away from that direction has no exchange field. Symmetry lets the spins cant when they lie along some of these directions. The projected form leaves out the energy of that canting, which can exceed the whole anisotropy, and reverse its sign.", "The finest k-mesh has 5,832 points. The directions' energies are summed on it by tetrahedra, which have no smearing but converge more slowly with the k-mesh. The density, the spin and orbital moments and the elements' shares have a Gaussian smearing of 0.1 eV. The PAW data and the cutoff, of 561 eV, are the defaults of the DFT code."]}, "run_times": {"this_property": ["r²SCAN single point (12 atoms, 216 k-points, spin-polarised): 70 s on 8 vCPUs (Intel Xeon).", "NumPy and SciPy, dipolar sum over the spin density: 7 s on 8 vCPUs (Intel Xeon).", "r²SCAN single point with force-theorem magnetic anisotropy, continued from the converged state, 2 runs (12 atoms, 216 k-points, spin-polarised): 7.7 min (1,728-point k-mesh for the non-self-consistent bands) and 20 min (5,832-point k-mesh for the non-self-consistent bands) on 8 vCPUs (Intel Xeon).", "Together these used 3.9 vCPU-hours."]}}